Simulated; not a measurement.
{"formula": "LiGaSe2", "space_group": "Pna2_1", "property": "relaxed structure and ground state", "method": {"name": "PBE+D3", "program": "dft", "in_general": "The crystal is relaxed with density functional theory in a plane-wave PAW code, using PBE+D3, with spin. That is PBE, a GGA functional, with the D3(BJ) correction for dispersion forces. DFT starts from a learned potential's guess (PET-MAD or PET-OMat) where that lies near the starting structure, and from the starting structure too where the guess goes far. A few collinear magnetic orders are tried wherever a moment survives, and the relaxation keeps the starting symmetry unless such an order lowers it. All this is at 0 K, for perfectly ordered crystals, without zero-point energy, spin–orbit coupling or a Hubbard U."}, "values": {"volume_Å3_per_atom": 22.85, "density_g_per_cm3": 4.26, "formation_energy_eV_per_atom": -0.904, "band_gap_eV": 2.23, "least_direct_gap_eV": 2.23, "magnetic_order": "none"}, "structure": {"cell": {"a": 6.843, "b": 8.162, "c": 6.546}, "sites": [["Li", "4a", 0.0879, 0.1214, 0], ["Ga", "4a", 0.075, 0.6258, 0.0027], ["Se", "4a", 0.07, 0.6228, 0.3736], ["Se", "4a", 0.09, 0.1304, 0.3819]], "relaxed_in": "PBE+D3", "starting_structure": "a measured one from the Crystallography Open Database", "before_relaxation": {"space_group": "Pna2_1", "cell": {"a": 6.832, "b": 8.237, "c": 6.535}, "sites": [["Li", "4a", 0.09, 0.122, 0], ["Ga", "4a", 0.073, 0.6259, 0.0049], ["Se", "4a", 0.0661, 0.6186, 0.3727], ["Se", "4a", 0.0936, 0.1348, 0.3884]]}}, "measured": ["Measured at an unlisted temperature: a = 6.832 Å, b = 8.237 Å and c = 6.535 Å (Isaenko et al., Crystal Research and Technology 38, 379, 2003; COD 1531591). The relaxed volume is 0.6% smaller. In the measured cell, the relaxed fractional coordinates put every atom within 0.06 Å of its measured place."], "notes_on_the_results": {"notes": ["Relaxed LiGaSe₂: space group Pna2_1, 16 atoms in the primitive cell, 22.85 Å³ per atom, 4.26 g/cm³", "Neighbours: Li has 4 Se at 2.48 to 2.51 Å [LiSe₄ tetrahedron]. Ga has 4 Se (1 at 2.41, 1 at 2.42 and 2 at 2.43 Å) [GaSe₄ tetrahedron]. Se1 has 2 Ga at 2.41 and 2.43 Å and 2 Li at 2.48 and 2.49 Å. Se2 has 2 Ga at 2.42 and 2.43 Å and 2 Li at 2.50 and 2.51 Å. The shortest Li–Ga distance is 3.90 Å and Ga–Ga 3.98 Å.", "Formation energy: −0.904 eV per atom, from bcc Li (space group Im-3m), α-Ga (space group Cmce) and trigonal Se (space group P3_121).", "Magnetism: no moments survive from a start with parallel spins.", "Band gap (PBE+D3): 2.23 eV, direct, at Γ."]}, "run_times": {"this_calculation": ["PBE+D3 single point, 2 runs (16 atoms): 50 s (36 k-points, spin-polarised) and 52 s (120 k-points) on 4 vCPUs (AMD EPYC).", "PBE+D3 relaxation (16 atoms, 36 k-points, 6 steps): 38 s on 4 vCPUs (AMD EPYC).", "PBE+D3 single point with band energies (16 atoms, 36 k-points, bands at 66 k-points): 9 s on 16 vCPUs (AMD EPYC).", "PBE+D3 single point with band energies (16 atoms, 36 k-points, bands at 4 k-points): 24 s on 4 vCPUs (AMD EPYC).", "s-dftd3, D3 dispersion energies at several volumes (16 atoms): 1 s on 4 vCPUs (AMD EPYC).", "Together these used 13 vCPU-minutes."]}}